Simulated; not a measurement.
{"film": "hydrogenated amorphous silicon carbonitride (SiCN:H) with 39% H", "guest": "Cr", "method": "Plane-wave PAW DFT in our DFT code, at Γ, in fixed periodic cells with one added atom of the guest. Many starts were proposed by a learned potential, and r²SCAN found every structure here, with a cutoff of 330 eV, coarse grids and a held total spin. Energies are single points at those structures, with a free spin and the program's search for lower electronic states, in r²SCAN, r²SCAN+rVV10 and PBEsol at 570 eV, and in HSE06 and DD-PBE0 at 510 eV. (The cutoffs are smooth, and the program's warnings quote their upper ends, 10% higher.) Another method may prefer another site, spin or path than r²SCAN's. DD-PBE0 is PBE0 with 1/ε∞ of exact exchange, here 0.3. A full shell with a wide gap was tested for a magnetic state only in r²SCAN. There is no spin–orbit coupling, and no thermal or zero-point term. A cell's highest filled and lowest empty Kohn–Sham levels are given where they lie at the guest, shifted for its images, which can put them outside the gap.", "cells": "The film is modelled by 5 periodic cells, with no surface, which were chosen from 12 for a low energy and a wide gap. Each was built from chosen groups, with no dangling bond, by Wooten, Winer and Weaire's bond switching on our own rough springs, at a chosen 1.9 g/cm³, so its chemistry is assumed, and a deposited film has more defects. The learned potential PET-MAD-S 1.6 then relaxed each, with or without a brief anneal, and kept whichever of 50 or more local disturbances lowered it, and r²SCAN+rVV10 relaxed it to zero stress. This record uses 4 of them.", "check_against_measurements": "We found no measured energy of solution or charge level to check these against. Ten ions' bonds in silica, two silicate glasses and As₂Se₃ were a mean of 3.7% from those in X-ray absorption, and mostly too long, which missed our mark of 3%. The measured ions have compensating charges nearby, which these lack, and six are in a glass of another composition.", "known_errors": "Cells scatter by a median 0.14 eV, and in 10 trials another seed's first search moved the stablest energy by a mean of 0.15 eV (each about 6% of a typical one), and at worst by 0.65 eV. In cells four times as large, 9 energies at charge +1 moved by a mean of 0.02 eV (about 1%), 16 at +2 by 0.10 eV (2%), and 10 at higher charges by 0.25 eV (5%), and at worst by 0.53 eV. About a tenth of charged sites have a potential that is centred away from the guest, and can be further off. VASP's r²SCAN, at the same structures, differed from 21 energies of solution by a mean of 0.04 eV (1.5%). A search twice as hard found a site over 0.1 eV lower for 16 of 81 charges, and ended that much higher for 3. Real films have rarer and deeper sites, and other defects, than a few small cells do, and their density may differ.", "film_alone": {"atoms_in_a_cell": {"Si": 36, "N": 22, "C": 28, "H": 54}, "density_g_per_cm3": 1.89, "r²SCAN_permittivity_at_Γ_as_a_median_of_three_cells": {"static": 4.92, "optical": 3.31}, "gap_at_Γ_eV": {"r²SCAN": 4.04, "r²SCAN+rVV10": 3.95, "PBEsol": 3.52, "HSE06": 4.76, "DD-PBE0": 5.89}}, "definitions": "An energy of solution is that of moving one atom from its own crystal (antiferromagnetic bcc Cr, relaxed in each semilocal method on a dense mesh), or from the vacuum, to the lowest site found in a cell. Any electrons go to or from the middle of that method's gap. A real contact sets another Fermi level, and each eV higher adds the charge × 1 eV, so a negative energy needn't mean that the metal dissolves. A charge is the whole cell's, and needn't be the guest's oxidation state. Its images are corrected by Kumagai and Oba's scheme. Charges from 0 to +3 were tried. A learned potential relaxed over 100 starts in a cell, in its voids and its bonds, and at each charge r²SCAN relaxed the lowest few and some others. In cell 4 r²SCAN also started from low sites found there for Ba. The guest replaces no atom, so a slow reaction with the film could end lower. A charge has values only if r²SCAN leaves no loose electron, hole or spin in the film in at least half of the cells, though the film's own bonds may take up or give a pair of electrons. A level under 0 or over the gap lies in a band. Two of the film's atoms count as bonded up to 0.33 Å over their covalent radii's sum, unless both are Si, Ge, B or P and they share two or more N, O or C neighbours. A bond is listed as broken or made only if their distance also changes by over 0.5 Å, and a metal's contacts with metals, Si or Ge aren't listed.", "stablest_charge_at_mid-gap": {"r²SCAN": "0", "r²SCAN+rVV10": "0", "PBEsol": "0", "HSE06": "0", "DD-PBE0": "0"}, "its_mean_energy_of_solution_eV": {"from_its_crystal": {"r²SCAN": 1.64, "r²SCAN+rVV10": 1.61, "PBEsol": 2.52}, "from_the_free_atom": {"r²SCAN": -1.85, "r²SCAN+rVV10": -2.14, "PBEsol": -2.22, "HSE06": -1.46, "DD-PBE0": -1.44}}, "references'_moments_μB": {"the_free_atom": 6.0, "an_atom_of_its_crystal": {"r²SCAN": 2.4, "r²SCAN+rVV10": 2.4, "PBEsol": 0.0}}, "mean_charge_levels_over_the_valence_edge_eV": {"r²SCAN": {"+3/+2": -0.82, "+2/+1": 0.99, "+1/0": 1.38}, "r²SCAN+rVV10": {"+3/+2": -0.81, "+2/+1": 0.98, "+1/0": 1.4}, "PBEsol": {"+3/+2": -0.72, "+2/+1": 0.98, "+1/0": 1.28}, "HSE06": {"+3/+2": -0.62, "+2/+1": 1.53, "+1/0": 2.05}, "DD-PBE0": {"+3/+2": -0.13, "+2/+1": 2.13, "+1/0": 2.68}}, "methods_agree_on": {"the_stablest_charge": true, "the_sign_from_its_crystal": true, "the_sign_from_the_free_atom": true}, "by_charge": {"0": {"mean_from_its_crystal_eV": {"r²SCAN": 1.64, "r²SCAN+rVV10": 1.61, "PBEsol": 2.52}, "mean_from_the_free_atom_eV": {"r²SCAN": -1.85, "r²SCAN+rVV10": -2.14, "PBEsol": -2.22, "HSE06": -1.46, "DD-PBE0": -1.44}, "r²SCAN_lowest_sites": {"cell 1": {"from_its_crystal_eV": 2.0, "film's_bonds_changed": {"broken": {"Si–C": 1}}, "neighbours_Å": "C 2.17, N 2.29, Si 2.41, N 2.46", "guest's_Bader_charge_e": 0.94, "cell's_moment_μB": 4.0, "guest's_Hirshfeld_moment_μB": 3.7, "highest_filled_level": {"over_the_film's_valence_edge_eV": 1.25, "share_on_the_guest": 0.68}, "lowest_empty_level": {"over_the_film's_valence_edge_eV": 3.02, "share_on_the_guest": 0.48}, "atoms_within_3.6_Å_of_the_guest_xyz": "C -1.98 -0.76 0.43; N 0.48 -1.04 -1.99; Si -0.76 2.13 0.83; N 2.40 -0.44 -0.32; H 0.19 -0.15 2.68; Si -1.14 -2.40 0.47; Si 1.69 -1.88 -1.03; H 2.51 0.24 -1.08; C 0.69 -2.90 0.12; H -0.88 1.84 -2.43; Si -0.93 -2.03 -2.41; Si -3.09 -0.64 -1.07; H 0.28 3.20 0.99; N -1.40 1.94 2.46; H 2.36 -0.75 2.38; H 1.22 1.24 -3.01; N -1.87 2.96 -0.31; Si -0.97 0.53 3.35; H 1.27 -3.14 1.02"}, "cell 2": {"from_its_crystal_eV": 1.78, "film's_bonds_changed": {"broken": {"N–H": 1}}, "neighbours_Å": "H 1.68, N 1.97, N 2.22", "guest's_Bader_charge_e": 1.2, "cell's_moment_μB": 4.0, "guest's_Hirshfeld_moment_μB": 3.71, "highest_filled_level": {"over_the_film's_valence_edge_eV": 0.96, "share_on_the_guest": 0.62}, "lowest_empty_level": {"over_the_film's_valence_edge_eV": 2.97, "share_on_the_guest": 0.58}, "atoms_within_3.6_Å_of_the_guest_xyz": "H -0.11 -0.17 -1.67; N 0.18 1.96 0.04; N 0.12 -0.41 2.18; H -2.22 0.90 0.08; H 2.49 -0.82 0.09; H 0.28 -2.66 -0.08; H -0.78 -0.77 2.49; H -2.48 -0.52 1.13; H -0.94 -2.41 1.18; Si 1.22 -1.76 2.02; C 0.07 -2.77 0.99; C -2.74 0.53 0.96; C 2.68 -1.02 1.16; H 2.71 1.24 -1.02; Si -0.51 2.95 -1.13; Si 1.17 2.88 1.11; Si 0.50 0.95 3.17; N 1.83 1.70 2.26"}, "cell 3": {"from_its_crystal_eV": 1.58, "film's_bonds_changed": {"broken": {"N–H": 1}}, "neighbours_Å": "H 1.64, N 2.00, N 2.15", "guest's_Bader_charge_e": 1.16, "cell's_moment_μB": 4.0, "guest's_Hirshfeld_moment_μB": 3.71, "highest_filled_level": {"over_the_film's_valence_edge_eV": 1.06, "share_on_the_guest": 0.68}, "lowest_empty_level": {"over_the_film's_valence_edge_eV": 3.33, "share_on_the_guest": 0.51}, "atoms_within_3.6_Å_of_the_guest_xyz": "H -1.02 0.38 -1.23; N -0.92 -0.14 1.77; N 1.68 -0.48 -1.24; H 2.03 0.08 1.60; H -1.19 -2.30 0.42; H 1.50 2.06 0.69; Si -1.09 -1.84 1.85; C 2.69 -0.73 1.26; Si 1.70 0.46 -2.72; Si 3.30 -0.33 -0.44; Si 1.91 -2.44 1.45; Si 2.13 -2.20 -1.53; H -0.07 3.34 -0.79; Si -0.94 0.72 3.24; N 1.61 -3.14 -0.18; H -1.11 -1.81 -2.83; N 1.87 2.03 -2.21"}, "cell 4": {"from_its_crystal_eV": 1.21, "film's_bonds_changed": {"broken": {"Si–C": 1}}, "neighbours_Å": "C 2.09, H 2.18, Si 2.37", "guest's_Bader_charge_e": 0.81, "cell's_moment_μB": 4.0, "guest's_Hirshfeld_moment_μB": 3.95, "highest_filled_level": {"over_the_film's_valence_edge_eV": 0.73, "share_on_the_guest": 0.69}, "lowest_empty_level": {"over_the_film's_valence_edge_eV": 2.75, "share_on_the_guest": 0.37}, "atoms_within_3.6_Å_of_the_guest_xyz": "C 1.87 0.71 -0.60; H -2.01 0.70 -0.46; Si -0.61 1.81 1.40; C -2.26 1.09 0.56; H -0.39 0.31 -2.70; H 1.35 -1.21 2.32; Si 2.99 -0.18 0.58; H 1.07 -2.90 -0.13; Si 1.74 2.58 -0.39; H 0.40 -2.63 -1.75; Si 2.07 0.51 -2.47; C 0.28 3.31 0.56; C 0.39 0.87 -3.26; C 2.40 -0.89 2.32; C 1.25 -3.07 -1.20; H -2.85 -2.01 -0.86"}}}, "+1": {"mean_from_its_crystal_eV": {"r²SCAN": 2.28, "r²SCAN+rVV10": 2.19, "PBEsol": 3.0}, "mean_from_the_free_atom_eV": {"r²SCAN": -1.21, "r²SCAN+rVV10": -1.56, "PBEsol": -1.74, "HSE06": -1.14, "DD-PBE0": -1.17}, "r²SCAN_lowest_sites": {"cell 1": {"from_its_crystal_eV": 2.42, "charge_correction_in_that_eV": 0.32, "film's_bonds_changed": "none", "neighbours_Å": "N 2.19, H 2.23, N 2.28, N 2.31", "guest's_Bader_charge_e": 0.91, "cell's_moment_μB": 5.0, "guest's_Hirshfeld_moment_μB": 4.3, "highest_filled_level": {"over_the_film's_valence_edge_eV": 1.36, "share_on_the_guest": 0.71}, "atoms_within_3.6_Å_of_the_guest_xyz": "N 1.02 -1.33 1.42; H -0.08 1.37 1.76; N 1.67 0.68 -1.39; N -1.92 -1.25 -0.31; H 1.15 2.16 0.71; H -1.66 1.87 -1.12; Si -1.80 -0.53 -2.00; H -2.67 -0.67 0.07; C 0.67 2.17 1.69; N 1.51 -2.02 -1.33; Si 1.16 -2.70 0.22; N -0.27 -0.66 -2.87; H 2.21 1.53 -1.24; Si 2.74 -0.74 -1.27; Si 0.79 0.73 -2.94; C -2.32 1.26 -1.72; Si 2.64 -0.81 1.95; Si 0.06 -1.94 2.79; Si -1.90 -2.72 0.75; H -2.18 -1.04 2.47; H 0.13 3.12 1.76"}, "cell 2": {"from_its_crystal_eV": 2.31, "charge_correction_in_that_eV": 0.3, "film's_bonds_changed": {"broken": {"Si–C": 1}, "made": {"Si–N": 1}}, "neighbours_Å": "C 2.21, N 2.27, H 2.27, N 2.69", "guest's_Bader_charge_e": 0.85, "cell's_moment_μB": 5.0, "guest's_Hirshfeld_moment_μB": 4.31, "highest_filled_level": {"over_the_film's_valence_edge_eV": 1.26, "share_on_the_guest": 0.65}, "atoms_within_3.6_Å_of_the_guest_xyz": "C -1.59 1.30 0.80; N 0.12 -1.13 -1.97; H 0.99 1.77 1.04; H 1.42 1.57 -1.15; H -0.07 -1.65 1.88; N -2.24 -1.48 -0.21; Si -0.34 2.16 1.70; Si -1.05 -2.30 -1.21; Si -0.16 0.52 -2.80; Si -2.31 1.75 -0.81; C 1.36 1.50 -2.24; N -1.70 1.13 -2.35; H 2.48 -1.94 -0.54; C -0.92 -1.65 2.59; H 2.33 -0.57 2.25; Si -2.43 -1.68 1.51; N -0.40 -3.49 -0.09"}, "cell 3": {"from_its_crystal_eV": 2.14, "charge_correction_in_that_eV": 0.35, "film's_bonds_changed": "none", "neighbours_Å": "N 2.10, N 2.17", "guest's_Bader_charge_e": 0.86, "cell's_moment_μB": 5.0, "guest's_Hirshfeld_moment_μB": 4.46, "highest_filled_level": {"over_the_film's_valence_edge_eV": 0.29, "share_on_the_guest": 0.71}, "atoms_within_3.6_Å_of_the_guest_xyz": "N 1.49 -0.43 -1.42; N -1.34 -0.04 1.70; H 1.96 0.16 1.49; H 1.29 2.10 0.52; H -2.20 0.29 1.25; H -1.53 -2.14 0.28; C 2.54 -0.68 1.10; Si -1.39 -1.82 1.73; Si 1.68 -2.37 1.27; Si 3.11 -0.29 -0.61; Si 1.52 0.52 -2.89; Si 1.93 -2.15 -1.70; N 1.38 -3.08 -0.35; C 0.19 -2.53 2.43; H -0.28 3.38 -0.96; C 1.91 2.97 0.26; N 1.65 2.09 -2.37; Si -1.23 0.84 3.25"}, "cell 4": {"from_its_crystal_eV": 2.24, "charge_correction_in_that_eV": 0.3, "film's_bonds_changed": "none", "neighbours_Å": "N 2.23, N 2.33, N 2.45", "guest's_Bader_charge_e": 0.84, "cell's_moment_μB": 5.0, "guest's_Hirshfeld_moment_μB": 4.47, "highest_filled_level": {"over_the_film's_valence_edge_eV": 1.07, "share_on_the_guest": 0.69}, "atoms_within_3.6_Å_of_the_guest_xyz": "N -0.46 1.40 -1.68; N -2.16 -0.80 -0.33; H 0.20 1.54 1.74; N 0.31 -0.87 2.28; H 0.34 2.04 -1.67; H 1.31 -0.75 2.19; H 1.96 -1.94 0.53; Si -0.44 0.65 2.77; Si -2.84 0.26 0.84; N -2.36 1.85 0.36; N -0.81 -2.95 0.66; Si -1.96 2.29 -1.24; Si -0.50 0.52 -3.25; C -2.24 0.23 2.56; Si -0.25 -2.59 2.24; Si -2.31 -2.58 -0.07; Si -2.91 -0.36 -1.87; H 1.77 -0.39 -3.00; H -1.21 -1.83 -2.74"}}}, "+2": {"mean_from_its_crystal_eV": {"r²SCAN": 3.31, "r²SCAN+rVV10": 3.19, "PBEsol": 3.79}, "mean_from_the_free_atom_eV": {"r²SCAN": -0.18, "r²SCAN+rVV10": -0.56, "PBEsol": -0.96, "HSE06": -0.28, "DD-PBE0": -0.36}, "r²SCAN_lowest_sites": {"cell 1": {"from_its_crystal_eV": 3.52, "charge_correction_in_that_eV": 1.23, "film's_bonds_changed": "none", "neighbours_Å": "N 2.11, N 2.13, N 2.19, N 2.29, N 2.42", "guest's_Bader_charge_e": 1.31, "cell's_moment_μB": 4.0, "guest's_Hirshfeld_moment_μB": 3.6, "highest_filled_level": {"over_the_film's_valence_edge_eV": -0.84, "share_on_the_guest": 0.65}, "lowest_empty_level": {"over_the_film's_valence_edge_eV": 0.83, "share_on_the_guest": 0.66}, "atoms_within_3.6_Å_of_the_guest_xyz": "N 0.87 -0.95 1.68; N 1.61 0.99 -0.99; N -1.99 -0.90 0.03; N -0.37 -0.24 -2.25; N 1.42 -1.70 -0.97; H -0.10 1.65 1.93; Si -2.04 -0.16 -1.65; H -2.61 -0.26 0.53; Si 1.07 -2.42 0.57; H -1.76 2.13 -0.59; H 2.10 1.82 -0.69; Si 0.72 1.14 -2.53; Si 2.70 -0.44 -0.93; H 1.04 2.71 1.03; Si 0.48 -1.83 -2.45; C -2.46 1.61 -1.25; C 0.54 2.54 1.98; Si -2.03 -2.41 1.09; Si 2.51 -0.44 2.26; Si -0.08 -1.57 3.10; C -0.53 -3.40 0.52; H -0.05 2.39 -2.55"}, "cell 2": {"from_its_crystal_eV": 3.04, "charge_correction_in_that_eV": 1.23, "film's_bonds_changed": {"broken": {"Si–C": 1}, "made": {"Si–N": 1}}, "neighbours_Å": "H 1.97, C 2.04, N 2.17, N 2.34", "guest's_Bader_charge_e": 1.19, "cell's_moment_μB": 4.0, "guest's_Hirshfeld_moment_μB": 3.65, "highest_filled_level": {"over_the_film's_valence_edge_eV": -1.1, "share_on_the_guest": 0.66}, "lowest_empty_level": {"over_the_film's_valence_edge_eV": 1.16, "share_on_the_guest": 0.53}, "atoms_within_3.6_Å_of_the_guest_xyz": "H 1.19 1.32 0.86; C -1.30 1.36 0.77; N -1.68 -1.36 -0.21; N 0.53 -1.16 -1.96; H 0.35 -1.74 1.87; H 1.84 1.46 -1.15; Si 0.02 2.10 1.67; Si -0.62 -2.36 -1.25; Si -1.99 1.80 -0.88; Si 0.25 0.49 -2.83; N -1.28 1.10 -2.35; Si -2.00 -1.72 1.50; C -0.50 -1.72 2.58; C 1.77 1.45 -2.25; Si -2.96 0.99 1.40; Si -3.32 -0.83 -0.88; N 0.04 -3.53 -0.14; H 2.71 -0.64 2.24; N 0.12 1.48 3.27; H 2.93 -2.01 -0.56"}, "cell 3": {"from_its_crystal_eV": 3.36, "charge_correction_in_that_eV": 1.15, "film's_bonds_changed": {"broken": {"Si–N": 1}, "made": {"Si–N": 2}}, "neighbours_Å": "N 1.95, H 2.03, N 2.08, N 2.16", "guest's_Bader_charge_e": 1.27, "cell's_moment_μB": 4.0, "guest's_Hirshfeld_moment_μB": 3.62, "highest_filled_level": {"over_the_film's_valence_edge_eV": -0.47, "share_on_the_guest": 0.64}, "lowest_empty_level": {"over_the_film's_valence_edge_eV": 1.66, "share_on_the_guest": 0.57}, "atoms_within_3.6_Å_of_the_guest_xyz": "N 0.69 0.95 1.55; H 1.96 0.41 -0.34; N -0.90 -1.42 -1.23; N -1.87 0.04 1.07; H -1.27 -2.19 -0.68; Si -0.81 1.18 2.22; Si 2.15 1.35 0.90; Si 0.62 -1.84 -2.01; H 0.30 -1.85 2.22; N 1.19 -0.37 -2.69; H 1.59 -2.36 -1.03; N -1.22 0.74 -2.75; Si -2.17 -0.53 -2.15; Si -2.13 -1.59 1.80; H 2.17 -0.16 -2.57; H -2.16 -2.58 0.70; Si -3.37 0.70 0.21; C -0.60 -2.10 2.79"}, "cell 4": {"from_its_crystal_eV": 3.3, "charge_correction_in_that_eV": 1.23, "film's_bonds_changed": "none", "neighbours_Å": "H 1.85, H 1.88, N 2.08, N 2.27, N 2.34", "guest's_Bader_charge_e": 1.27, "cell's_moment_μB": 4.0, "guest's_Hirshfeld_moment_μB": 3.58, "highest_filled_level": {"over_the_film's_valence_edge_eV": -0.84, "share_on_the_guest": 0.62}, "lowest_empty_level": {"over_the_film's_valence_edge_eV": 0.63, "share_on_the_guest": 0.6}, "atoms_within_3.6_Å_of_the_guest_xyz": "H -1.28 1.31 -0.30; H 0.74 1.54 0.78; N -1.65 -1.05 -0.68; N 1.56 -1.61 -0.31; N -0.63 -1.36 1.80; H 1.05 1.13 -2.07; Si -2.56 0.41 0.02; H 2.35 -1.34 0.27; Si -1.51 -2.35 0.59; Si 1.31 1.26 2.21; C 2.04 0.65 -2.15; Si 1.98 -1.20 -1.97; H 2.84 -0.19 1.09; C 2.30 -0.27 2.03; Si 1.06 -1.72 2.38; Si -1.23 -1.45 -2.48; H 2.70 1.13 -1.42; Si -1.45 -0.16 2.95; C -2.80 0.75 1.90; C 0.59 -2.07 -2.77; Si 1.25 -3.32 0.16; C 0.03 0.92 3.45"}}}, "+3": {"mean_from_its_crystal_eV": {"r²SCAN": 6.15, "r²SCAN+rVV10": 5.98, "PBEsol": 6.26}, "mean_from_the_free_atom_eV": {"r²SCAN": 2.66, "r²SCAN+rVV10": 2.23, "PBEsol": 1.52, "HSE06": 2.71, "DD-PBE0": 2.72}, "r²SCAN_lowest_sites": {"cell 1": {"from_its_crystal_eV": 6.4, "charge_correction_in_that_eV": 2.73, "film's_bonds_changed": "none", "neighbours_Å": "N 2.01, N 2.05, N 2.07, N 2.16, N 2.21", "guest's_Bader_charge_e": 1.59, "cell's_moment_μB": 3.0, "guest's_Hirshfeld_moment_μB": 2.84, "lowest_empty_level": {"over_the_film's_valence_edge_eV": -1.1, "share_on_the_guest": 0.61}, "atoms_within_3.6_Å_of_the_guest_xyz": "N 1.16 -1.44 -0.79; N 1.47 1.12 -0.89; N 0.73 -0.81 1.76; N -2.01 -0.77 0.13; N -0.49 -0.08 -2.15; H -0.09 1.71 1.88; Si 0.93 -2.34 0.73; H -2.53 -0.09 0.69; Si -2.17 -0.01 -1.53; Si 2.63 -0.26 -0.83; H 1.89 1.96 -0.50; Si 0.60 1.30 -2.46; H -1.78 2.23 -0.41; Si 0.32 -1.69 -2.37; C -2.52 1.76 -1.07; H 0.98 2.93 1.09; C 0.46 2.66 2.00; Si -2.15 -2.30 1.20; Si 2.40 -0.30 2.37; C -0.66 -3.29 0.63; Si -0.22 -1.43 3.20; H -0.17 2.55 -2.45; C 3.42 -0.41 0.80"}, "cell 2": {"from_its_crystal_eV": 6.18, "charge_correction_in_that_eV": 2.66, "film's_bonds_changed": {"broken": {"Si–H": 1, "Si–C": 1}, "made": {"Si–N": 1}}, "neighbours_Å": "H 1.61, C 2.05, N 2.06, N 2.14, H 2.30, N 2.41, Si 2.56", "guest's_Bader_charge_e": 1.44, "cell's_moment_μB": 3.0, "guest's_Hirshfeld_moment_μB": 2.78, "lowest_empty_level": {"over_the_film's_valence_edge_eV": -0.33, "share_on_the_guest": 0.59}, "atoms_within_3.6_Å_of_the_guest_xyz": "H 1.17 -0.42 1.02; C -1.09 1.35 1.10; N -1.53 -1.37 0.18; N 0.62 -1.23 -1.64; H 1.98 0.99 -0.60; N -1.13 1.01 -1.87; Si 0.38 0.43 -2.49; Si -0.50 -2.44 -0.88; Si -1.89 1.85 -0.50; C 1.85 1.30 -1.66; H 0.45 -1.74 2.28; Si -1.86 -1.73 1.91; Si -0.15 2.27 2.24; Si -3.20 -0.84 -0.49; H 1.71 2.38 -1.67; Si -2.80 0.98 1.78; C -0.38 -1.73 3.00; H 3.01 -1.86 -0.16; N 0.15 -3.57 0.26; C -3.45 0.96 0.00"}, "cell 3": {"from_its_crystal_eV": 5.9, "charge_correction_in_that_eV": 2.76, "film's_bonds_changed": {"broken": {"Si–N": 1}, "made": {"Si–N": 2}}, "neighbours_Å": "N 1.87, N 2.01, N 2.15, N 2.26, N 2.54", "guest's_Bader_charge_e": 1.58, "cell's_moment_μB": 3.0, "guest's_Hirshfeld_moment_μB": 2.91, "lowest_empty_level": {"over_the_film's_valence_edge_eV": -0.69, "share_on_the_guest": 0.6}, "atoms_within_3.6_Å_of_the_guest_xyz": "N 0.85 0.58 1.56; N -0.67 -1.75 -0.72; N -1.60 -0.25 1.41; N -0.89 0.43 -2.03; N 1.39 -0.65 -2.02; H 2.54 0.47 -0.10; H -1.02 -2.42 -0.03; Si -0.52 0.84 2.56; Si -1.97 -0.90 -1.69; Si 0.86 -2.22 -1.47; H -1.41 1.30 -2.15; Si 2.45 1.11 1.23; H 2.39 -0.51 -1.99; H -2.01 2.52 0.22; Si -3.15 0.40 0.62; Si 0.39 0.24 -3.27; H 1.81 -2.72 -0.47; Si -1.81 -1.90 2.23; H 0.63 -2.10 2.65; N -3.36 -0.18 -1.03"}, "cell 4": {"from_its_crystal_eV": 6.11, "charge_correction_in_that_eV": 2.78, "film's_bonds_changed": "none", "neighbours_Å": "H 1.84, H 1.88, N 2.03, N 2.05, N 2.11, H 2.15", "guest's_Bader_charge_e": 1.54, "cell's_moment_μB": 3.0, "guest's_Hirshfeld_moment_μB": 2.82, "lowest_empty_level": {"over_the_film's_valence_edge_eV": -0.97, "share_on_the_guest": 0.59}, "atoms_within_3.6_Å_of_the_guest_xyz": "H -1.22 1.37 -0.20; H 0.64 1.61 0.75; N -1.66 -0.90 -0.75; N -0.60 -1.11 1.61; N 1.46 -1.48 -0.34; H 0.59 1.21 -1.68; H 2.27 -1.20 0.20; Si -2.59 0.56 0.00; C 1.60 0.83 -1.98; Si -1.56 -2.24 0.49; Si 1.29 1.42 2.16; Si 1.83 -1.03 -2.01; Si 1.08 -1.56 2.31; H 2.83 -0.03 1.01; C 2.29 -0.11 1.96; H 2.34 1.38 -1.38; Si -1.31 -1.32 -2.59; Si -1.48 0.04 2.89; Si 1.19 -3.22 0.12; C 0.50 -1.93 -2.84; N -0.52 -3.46 -0.05; C -2.84 0.91 1.85; C 0.01 1.08 3.39"}}}}, "doubts": ["Some of these results are doubtful; see the notes after them."], "notes_on_the_results": {"doubts": ["No lower charge than the stablest was tried.", "At charge +2 in cell 4, the film ends 0.07 eV lower in r²SCAN once the guest is taken out again, and that gain isn't counted.", "At charge +3 in cell 4, the film ends 0.07 eV lower in r²SCAN once the guest is taken out again, and that gain isn't counted."]}, "run_times": ["the guest's starting places, by geometry alone, 4 runs: 12 to 22 s each on 4 vCPUs (AMD EPYC 9755).", "relaxations with a learned potential, and not DFT, 32 runs (141 atoms): 3 to 43 s each on one shared H100.", "relaxations at each charge, in r²SCAN at the searches' cutoff, in our DFT code, 4 runs (141 atoms): 260 to 325 s each on one H100.", "single points in r²SCAN, then r²SCAN+rVV10, then PBEsol, with the search for lower states, in our DFT code, 20 runs (140 to 141 atoms): 51 to 380 s each on 8 vCPUs (AMD EPYC, AMD EPYC 9755).", "single points in HSE06, then DD-PBE0, with the search for lower states, in our DFT code, 4 runs (140 atoms): 12 to 20 s each on one H200.", "relaxations of the film with the guest taken out, in r²SCAN at the searches' cutoff, in our DFT code, 5 runs (140 atoms): 173 to 515 s each on 4 vCPUs (AMD EPYC 9755).", "single points in HSE06, then DD-PBE0, with the search for lower states, in our DFT code, 16 runs (141 atoms): 27 to 40 s each on one H100.", "single points in r²SCAN, with the search for lower states, in our DFT code, 4 runs (140 atoms): 50 to 147 s each on 8 vCPUs (AMD EPYC 9755).", "relaxations at each charge, in r²SCAN at the searches' cutoff, in our DFT code, 4 runs (141 atoms): 198 to 975 s each on 4 vCPUs (AMD EPYC 9755).", "the free atom in r²SCAN, in our DFT code (1 atoms): 26 s on 8 vCPUs (AMD EPYC).", "the free atom in r²SCAN+rVV10, in our DFT code (1 atoms): 35 s on 8 vCPUs (AMD EPYC).", "the free atom in PBEsol, in our DFT code (1 atoms): 19 s on 8 vCPUs (AMD EPYC).", "the free atom in HSE06, in our DFT code (1 atoms): 29 s on 8 vCPUs (AMD EPYC).", "the free atom in DD-PBE0, in our DFT code (1 atoms): 37 s on 8 vCPUs (AMD EPYC 9755).", "the guest's own crystal, relaxed in r²SCAN, in our DFT code (2 atoms): 11 s on 8 vCPUs (AMD EPYC).", "the guest's own crystal, relaxed in r²SCAN+rVV10, in our DFT code (2 atoms): 11 s on 8 vCPUs (AMD EPYC).", "the guest's own crystal, relaxed in PBEsol, in our DFT code (2 atoms): 16 s on 8 vCPUs (AMD EPYC)."]}